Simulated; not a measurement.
{"property": "core-level binding energies and their shifts (XPS)", "surface": "bare α-Al₂O₃(1-102)", "species": "Hacac (acetylacetone (enol)), after a reaction on the surface. It is split into C5H7O2 (bonded to the surface's Al) and H (bonded to the surface's O). Within the adsorbate 1 O–H bond opened.", "structure_from": "r²SCAN+rVV10 in our DFT code relaxed it, after a search with a learned potential. That search was for the whole adsorbate and met this product on the way, so other products may lie lower, and the barrier to it wasn't calculated. In that functional it lies at -3.03 eV from the clean slab and the free adsorbate.", "series": ["Core levels of the products of the adsorption of Hacac on bare Al₂O₃, changing its form and face", "Core levels of the products of the adsorption of Hacac on α-Al₂O₃(1-102), changing how the surface is ended"], "slab": "The slab was cut from the bulk crystal, with 3 layers of five planes, of which the lowest is held. Its back is bare and relaxed. Here its cell has 92 O, 60 Al, 5 C and 8 H in all, on 1.22 nm², which makes 0.82 of the added species per nm².", "definition": "A binding energy is the energy that takes one electron out of that atom's core shell, with the other electrons relaxed and the nuclei held, as in the main line of an X-ray photoelectron spectrum (XPS). It counts from the clean face's vacuum level, with the substrate's own lines held where they are on the clean face, as spectra are aligned in practice. A measured spectrum counts from the sample's Fermi level, and so lies several eV lower, so it's the distances between the lines here, the substrate's included, that compare with one. A shift is this line less the other, so that a positive one is a higher binding energy. Its initial-state part is the change in the depth of the shell's Kohn–Sham level without a hole, and its final-state part is the rest, which is negative where the hole is better screened. Satellites, multiplets and vibrations are left out.", "method": "Plane-wave PAW DFT in VASP 6.6.1, in r²SCAN, HSE06 and PBEsol, all on that one structure, with a cutoff of 450 eV, real-space projectors, Gaussian smearing of 0.05 eV, the Γ point, and the Coulomb kernel cut off across the vacuum. The PAW files are O, Al_GW, C and H. Each energy is the difference of two self-consistent total energies, with and without the hole (ΔSCF). The hole is spherical and has no spin, and the rest of the core is frozen. The runs have no spin. The electron leaves the slab. Our own classical correction turns the thin slab, with a hole in every cell, into a thick solid with one hole. It treats the hole as a charge in a layered dielectric (after Komsa and Pasquarello, Phys. Rev. Lett. 110, 095505, 2013), whose permittivity is the slab's own answer to a field in r²SCAN. With a hole the bands' fillings are held, with few or no empty bands, so VASP's warnings of too few bands and of their order are expected. The energy is minimised until a step gains under 3 meV, or for at most 16 steps (twice, if those still gain over 30), in PBEsol from the ground state's orbitals, and then in each other functional from the last one's. That aims at the state which grows out of the ground state, though where the hole pulls an empty level down, electrons can drift into it. Charges are Bader's, from critic2, and count the hole's own. They're only a rough guide to a shift, since a hole makes its atom's basin swell, and the border between two atoms of one element moves easily. So a species' gain of Bader electrons overstates what the hole draws from the slab, most of all where its atom is bonded to the surface. A bond here is a distance within about 0.4 Å of the sum of two covalent radii.", "scale": "The calculation gives only differences, so each functional is made to match one measured line of each element, which no shift depends on: O 1s at 539.9 eV in H2O gas (as given by Ozaki et al., 2016); C 1s at 290.84 eV in CH4 gas (as given by Wang and Chong, 2025); Al 2p3/2 at 72.7 eV from the Fermi level in aluminium (as given by Preobrajenski et al., 2021), with HSE06 made to match r²SCAN on AlCl3 gas instead. ", "known_errors": "Our lab check was on OH, water and small molecules on oxides, half of them on TiO₂. r²SCAN missed 14 measured shifts between two lines of one element in one sample by 0.30 eV on average, or 11% of their mean size (HSE06 by 0.31 eV and PBEsol by 0.29 eV), and by 1.1 at most, and had the right sign in 14 of the 14 of 0.2 eV or more. It missed 4 distances between lines of unlike elements by 0.34 eV on average, or 0.16% (HSE06 by 0.26 eV and PBEsol by 0.53 eV), and by 0.5 at most. That met our own marks. The scale of Al is set in a metallic crystal, and carries over to other materials less well. On such scales r²SCAN's binding energies of gases were off from measurements by -0.1 to +0.1 eV for Sn, -1.2 to -0.3 eV for Ti, -1.1 to -0.3 eV for Cr, +0.3 to +0.4 eV for Fe and +0.2 to +0.9 eV for Co (at most 0.3%), and no other element was tested. A distance between such a line and another element's has that error too, and shifts between like compounds should be surer. On the molecules by which we chose the PAW files, r²SCAN's shifts differed on average from those of all-electron PySCF, whose whole core relaxes, by 0.03 eV for O (2%; 8 molecules; 0.05 eV in the final-state part alone), 0.05 eV for C (1%; 10 molecules; 0.03 eV in the final-state part alone) and 0.15 eV for Al (6%; 6 molecules; 0.09 eV in the final-state part alone). In tests on a few insulators and semiconductors, a line moved by 0.03 eV on average and 0.16 at most with the holes twice as far apart, at the same coverage (21 holes, in PBEsol); by 0.03 eV on average and 0.10 at most with a thicker slab (9 holes, in PBEsol); by 0.01 eV on average and 0.08 at most with a finer k-mesh (15 holes, in PBEsol); by 0.03 eV on average and 0.13 at most with a cutoff of 600 eV and exact projectors (9 holes, in r²SCAN). Between our thin slabs of one compound, the distance of the substrate's own lines from each other varies by up to about 0.4 eV (0.7 in SrTiO₃). No shift of a surface species from a free molecule was checked against measurements, and such a one also has the error of the face's vacuum level. The lines are for this coverage, and include the field of the species in the other cells. In three PBEsol tests outside metals, a quarter of the coverage moved a line by 0.14 to 0.37 eV, or 14 to 27% of the species' change to the vacuum level. A line also depends on its structure: bonds 0.02 Å shorter moved one molecule's Hf 4f by 0.22 eV.", "substrate": {"about": "Its own lines are of a hole on one atom near the clean slab's middle, which is only 4 Å under its outermost atoms, moved by their initial-state shifts to the mean of that element's atoms there.", "binding_energy_eV": {"Al 2p3/2": {"r²SCAN": 79.17, "HSE06": 79.05, "PBEsol": 78.95}, "O 1s": {"r²SCAN": 536.02, "HSE06": 535.91, "PBEsol": 536.13}}, "standard_deviation_of_those_atoms'_levels_in_r²SCAN_eV": {"Al": 0.0, "O": 0.06}, "electronic_permittivity_in_the_slab's_middle_in_r²SCAN": 3.1, "change_of_the_vacuum_level_from_the_clean_face's_in_r²SCAN_eV": -0.69}, "lines": [{"line": "O 1s", "atom": "O1", "which_is": "O in C5H7O2, bonded to C, and to Al of the surface", "atoms_like_it_with_itself": 2, "bond_lengths_ang": {"C": [1.29], "surface Al": [1.85]}, "hydrogen_bonds": ["accepted from O, 2.09 Å from the H"], "height_over_the_clean_face's_outermost_heavy_atom_ang": 1.5, "binding_energy_eV": {"r²SCAN": 536.99, "HSE06": 536.91, "PBEsol": 537.05}, "shifts": [{"from": "the substrate's own line", "eV": {"r²SCAN": 0.97, "HSE06": 1.0, "PBEsol": 0.93}, "initial-state_part_in_r²SCAN_eV": 0.76, "final-state_part_in_r²SCAN_eV": 0.21}, {"from": "free Hacac's O bonded to C", "eV": {"r²SCAN": -0.22, "HSE06": -0.28, "PBEsol": -0.28}, "initial-state_part_in_r²SCAN_eV": 0.58, "final-state_part_in_r²SCAN_eV": -0.8}], "in_r²SCAN": {"bader_charge_without_and_with_the_hole_e": [-1.35, -0.79], "species'_gain_of_bader_electrons_with_the_hole": 0.13, "range_of_the_like_atoms'_initial-state_shifts_from_this_one_eV": [0.0, 0.24], "correction_for_the_hole's_images_already_included_eV": 2.94}}, {"line": "C 1s", "atom": "C2", "which_is": "C in C5H7O2, bonded to O and 2 C", "atoms_like_it_with_itself": 2, "bond_lengths_ang": {"O": [1.29], "C": [1.39, 1.5]}, "height_over_the_clean_face's_outermost_heavy_atom_ang": 2.5, "doubt": "Its energy was slow to settle, probably as electrons drifted into a level that the hole pulls down. So every functional's value may include some or all of that transfer, and a measured line may be split, or lie higher. ", "binding_energy_eV": {"r²SCAN": 292.3, "HSE06": 292.47, "PBEsol": 292.24}, "shifts": [{"from": "free Hacac's C bonded to O and 2 C (the mean of 2 such atoms, at 292.87 eV in r²SCAN)", "eV": {"r²SCAN": -0.57, "HSE06": -0.58, "PBEsol": -0.61}, "initial-state_part_in_r²SCAN_eV": 0.59, "final-state_part_in_r²SCAN_eV": -1.16}], "in_r²SCAN": {"bader_charge_without_and_with_the_hole_e": [0.78, -0.39], "species'_gain_of_bader_electrons_with_the_hole": 0.17, "range_of_the_like_atoms'_initial-state_shifts_from_this_one_eV": [0.0, 0.29], "correction_for_the_hole's_images_already_included_eV": 3.02}}, {"line": "C 1s", "atom": "C3", "which_is": "C in C5H7O2, bonded to 3 H and C", "atoms_like_it_with_itself": 2, "bond_lengths_ang": {"H": [1.09, 1.09, 1.09], "C": [1.5]}, "height_over_the_clean_face's_outermost_heavy_atom_ang": 3.2, "binding_energy_eV": {"r²SCAN": 290.42, "HSE06": 290.45, "PBEsol": 290.38}, "shifts": [{"from": "free Hacac's C bonded to 3 H and C (the mean of 2 such atoms, at 291.05 eV in r²SCAN, which lie from 290.88 to 291.21)", "eV": {"r²SCAN": -0.62, "HSE06": -0.64, "PBEsol": -0.66}, "initial-state_part_in_r²SCAN_eV": 0.27, "final-state_part_in_r²SCAN_eV": -0.89}], "in_r²SCAN": {"bader_charge_without_and_with_the_hole_e": [0.05, -1.12], "species'_gain_of_bader_electrons_with_the_hole": 0.08, "range_of_the_like_atoms'_initial-state_shifts_from_this_one_eV": [0.0, 0.23], "correction_for_the_hole's_images_already_included_eV": 3.13}}, {"line": "C 1s", "atom": "C4", "which_is": "C in C5H7O2, bonded to H and 2 C", "atoms_like_it_with_itself": 1, "bond_lengths_ang": {"H": [1.08], "C": [1.39, 1.41]}, "height_over_the_clean_face's_outermost_heavy_atom_ang": 3.0, "binding_energy_eV": {"r²SCAN": 289.58, "HSE06": 289.59, "PBEsol": 289.66}, "shifts": [{"from": "free Hacac's C bonded to H and 2 C", "eV": {"r²SCAN": -0.56, "HSE06": -0.57, "PBEsol": -0.58}, "initial-state_part_in_r²SCAN_eV": 0.42, "final-state_part_in_r²SCAN_eV": -0.98}], "in_r²SCAN": {"bader_charge_without_and_with_the_hole_e": [-0.08, -1.27], "species'_gain_of_bader_electrons_with_the_hole": 0.11, "correction_for_the_hole's_images_already_included_eV": 3.05}}, {"line": "Al 2p3/2", "atom": "Al5", "which_is": "surface Al bonded to 5 O, and to O of the species", "atoms_like_it_with_itself": 1, "bond_lengths_ang": {"O": [1.8, 1.85, 1.96, 2.04, 2.09], "species O": [1.85]}, "height_over_the_clean_face's_outermost_heavy_atom_ang": -0.2, "binding_energy_eV": {"r²SCAN": 79.08, "HSE06": 78.99, "PBEsol": 78.88}, "shifts": [{"from": "the substrate's own line", "eV": {"r²SCAN": -0.09, "HSE06": -0.06, "PBEsol": -0.07}, "initial-state_part_in_r²SCAN_eV": -0.21, "final-state_part_in_r²SCAN_eV": 0.12}], "in_r²SCAN": {"bader_charge_without_and_with_the_hole_e": [2.52, 2.96], "correction_for_the_hole's_images_already_included_eV": 2.7}}, {"line": "Al 2p3/2", "atom": "Al6", "which_is": "surface Al bonded to 5 O, and to O of the species", "atoms_like_it_with_itself": 1, "bond_lengths_ang": {"O": [1.78, 1.87, 2.01, 2.02, 2.03], "species O": [1.81]}, "height_over_the_clean_face's_outermost_heavy_atom_ang": -0.2, "binding_energy_eV": {"r²SCAN": 79.49, "HSE06": 79.4, "PBEsol": 79.26}, "shifts": [{"from": "the substrate's own line", "eV": {"r²SCAN": 0.31, "HSE06": 0.35, "PBEsol": 0.31}, "initial-state_part_in_r²SCAN_eV": 0.14, "final-state_part_in_r²SCAN_eV": 0.17}], "in_r²SCAN": {"bader_charge_without_and_with_the_hole_e": [2.52, 2.99], "correction_for_the_hole's_images_already_included_eV": 2.69}}, {"line": "O 1s", "atom": "O7", "which_is": "surface O bonded to H and 3 Al", "atoms_like_it_with_itself": 1, "bond_lengths_ang": {"H": [0.97], "Al": [1.85, 2.01, 2.14]}, "hydrogen_bonds": ["donated to O, 2.09 Å from the H"], "height_over_the_clean_face's_outermost_heavy_atom_ang": 0.1, "binding_energy_eV": {"r²SCAN": 538.0, "HSE06": 537.91, "PBEsol": 537.99}, "shifts": [{"from": "the substrate's own line", "eV": {"r²SCAN": 1.98, "HSE06": 2.01, "PBEsol": 1.86}, "initial-state_part_in_r²SCAN_eV": 1.39, "final-state_part_in_r²SCAN_eV": 0.59}], "in_r²SCAN": {"bader_charge_without_and_with_the_hole_e": [-1.52, -0.94], "correction_for_the_hole's_images_already_included_eV": 2.71}}], "agreement_of_the_functionals": {"shifts_whose_sign_they_agree_on": 7, "shifts_whose_sign_they_disagree_on": 0, "other_shifts_within_0.1_eV_of_zero_in_one_or_more": 1, "their_mean_span": "0.06 eV, or 9% of the shifts' mean size"}, "clean_face's_top_atoms'_binding_energies_in_r²SCAN_eV": ["O bonded to 3 Al, 0.0 Å deep: 535.25", "Al bonded to 5 O, 0.4 Å deep: 79.54", "O bonded to 4 Al, 0.9 Å deep: 536.36", "Al bonded to 6 O, 1.7 Å deep: 79.37", "O bonded to 4 Al, 2.1 Å deep: 536.14"], "structure": {"about": "In Å, with z along the outward normal. The atoms with lines are numbered, and the rest of the species and the slab's nearest atoms follow.", "cell_ang": [[10.798, 0.0, 0.0], [0.674, 11.272, 0.0], [0.0, 0.0, 24.0]], "atoms": ["O1 0.00 0.00 0.00", "C2 -0.36 0.73 1.01", "C3 -1.66 0.35 1.65", "C4 0.35 1.83 1.46", "Al5 -0.79 0.19 -1.67", "Al6 2.67 1.36 -1.74", "O7 2.51 -0.61 -1.38", "C 1.98 3.72 1.17", "C 1.49 2.34 0.82", "O 2.14 1.69 -0.04", "H 1.21 4.46 0.92", "H 2.91 3.93 0.64", "H 2.17 3.80 2.25", "H -0.08 2.41 2.27", "H -1.65 -0.71 1.89", "H -1.87 0.94 2.54", "H -2.45 0.50 0.91", "H 1.84 -0.71 -0.69", "O 4.45 1.30 -1.54", "O -1.73 1.72 -1.51", "Al 3.39 -2.12 -1.97", "O -2.22 -0.96 -1.51", "O 2.46 3.07 -2.49", "O 0.83 0.99 -2.45", "O 3.01 0.57 -3.58", "O 0.07 -1.50 -2.42", "O -1.52 0.14 -3.63", "Al 1.49 -0.60 -3.26", "Al -1.73 -1.74 -3.18", "O 2.01 -3.21 -1.51", "O 2.62 -2.06 -3.64", "O 4.95 -1.24 -2.44", "Al -2.62 1.56 -3.19", "Al 4.82 0.48 -3.19", "O 0.24 3.56 -1.53", "Al 0.68 2.68 -3.21", "Al 1.59 4.73 -1.96", "O 4.90 3.96 -1.53", "O 0.72 6.21 -1.52", "Al 3.96 3.86 -3.23", "O 5.05 2.42 -3.66"]}, "run_times": ["the ground state of a slab in VASP, in PBEsol and then r²SCAN and then HSE06, with its answer to a field (165 atoms): 1,216 s on 16 vCPUs (AMD EPYC).", "a core hole of a slab in VASP, in PBEsol and then r²SCAN and then HSE06, 7 runs (165 atoms): 712 to 1,153 s each on 16 vCPUs (AMD EPYC, Intel Xeon)."]}